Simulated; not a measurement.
{"formula": "Y4AuAl12", "space_group": "Im-3m", "property": "surface energy and work function", "of": {"face": "(1 0 0)", "terminations": ["AuAl8, with Al at 1.72 Å beneath it as cut", "Al, with Y4Al2 at 0.44 Å beneath it as cut"]}, "method": {"name": "r²SCAN on a slab", "program": "dft", "known_error": "In our r²SCAN tests, work functions were 0.2 eV too low on average and up to 0.7 (37 faces of 16 crystals), and five elements' mean surface energies within 21% of measurement; compounds' are untested."}, "notes": ["The surface stress is rough: in our test on one face of a metal, it went from 0.8 to 1.9 N/m with the mesh and the thickness.", "The cut breaks 21.3 Y–Al (3.06 to 3.09 Å), 16.0 Al–Al (2.77 to 3.06 Å) and 1.3 Au–Al (2.61 Å) bonds per nm², for the two new faces together.", "The slab's two sides differ, so its energy and stress are their means, and any pair of numbers is in the order of the terminations.", "The slab is bare and stoichiometric. A learned potential (PET-OMat) chose its cut and starting positions, from which r²SCAN relaxed it, with its middle held. A reconstruction may have been missed, and no other thickness was tried.", "The values leave out spin–orbit coupling."], "structure": {"cell": {"a": 8.661}, "sites": [["Y", "8c", 0.25, 0.25, 0.25], ["Au", "2a", 0, 0, 0], ["Al", "12d", 0.25, 0, 0.5], ["Al", "12e", 0.301, 0, 0]], "relaxed_in": "r²SCAN", "starting_structure": "a calculated one from the Alexandria database", "slab": {"atoms": 51, "thickness_A": 13.0, "surface_cell": {"a": 8.66, "b": 8.66, "gamma": 90.0}}}, "values": {"mean_surface_energy_J_per_m2": 1.28, "work_function_eV": [4.27, 3.54], "mean_tensile_surface_stress_averaged_over_directions_N_per_m": 2.2, "outer_atoms_move_out_from_slab_middle_A": [{"Au": -0.2, "Al": 0.08}, {"Al": 0.05}]}, "ground_state": {"method": "r²SCAN", "program": "dft", "energy_above_hull_meV_per_atom": 19, "magnetic_order": "none"}, "notes_on_the_results": {"notes": ["Another cut of this face gives 1.31 J/m², as the mean of its two sides."]}, "run_times": {"this_property": ["The learned potential PET-OMat, first guess at the structure, which DFT may not use (17 atoms): 9 s on 4 vCPUs (AMD EPYC).", "The learned potential PET-OMat, screening and relaxations of candidate slabs, 3 runs (at most 112 atoms): from 82 s (1 face) to 2.0 min (8 faces) on 16 vCPUs, summing to 4.8 min.", "r²SCAN relaxation in a fixed cell, 5 runs (cell with vacuum): from 43 s (51 atoms, 25 k-points, 6 steps) to 6.3 min (102 atoms, 15 k-points, 7 steps) on 16 vCPUs (Intel Xeon), summing to 11 min.", "r²SCAN single point, 10 runs: from 32 s (34 atoms, 352 k-points) to 4.3 min (102 atoms, 28 k-points, cell with vacuum) on 16 vCPUs, summing to 15 min.", "Together these used 8.3 vCPU-hours.", "These runs were for 5 cuts of its faces together."]}}